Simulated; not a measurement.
{"formula": "MnPd4Cu2Te", "space_group": "R-3m", "property": "relaxed structure and formation energy", "method": {"name": "r²SCAN", "program": "dft", "known_error": "On magnetic metals in our tests, it missed measured formation enthalpies by 0.08 eV per atom and volumes by 2% on average. Its competing phases and elements may have used any of our builds. Put on one zero, their energies agreed within 0.13 meV per atom in nine of ten, but about one magnetic run in fifty ended in another state."}, "notes": ["A learned potential took the relaxation's first steps, and DFT finished it. No distortion of lower symmetry was looked for, except any that an order of spins or orbitals brings, so the crystal may be unstable against one.", "The values with spin–orbit coupling rest on a further run, with no atom moved and the spins started along c. All the others leave it out.", "The hull is built from a list of measured and predicted phases of these elements, in the same method. Most of those were relaxed by a learned potential and then loosely by DFT, which in a few left the potential's cell as it was.", "In our tests the cohesive energies of 22 transition metals missed by 0.4 eV per atom on average, and a compound carries its elements' errors in proportion.", "The states at the Fermi level are averaged over about 0.1 eV.", "A label such as Pd1 counts that element's sites, in the structure's order.", "Our list of phases has no other structure of this formula, so none was compared.", "r²SCAN can give a metal moments that are too large, or that the real one lacks, and can choose the wrong order."], "caution": "Some of these results are doubtful; see the notes after them.", "structure": {"cell": {"a": 4.37, "c": 22.151}, "sites": [["Mn", "3a", 0, 0, 0], ["Pd", "6c", 0, 0, 0.1194], ["Pd", "6c", 0, 0, 0.376], ["Cu", "6c", 0, 0, 0.26], ["Te", "3b", 0, 0, 0.5]], "relaxed_in": "r²SCAN", "before_relaxation": {"source": "a calculated one from the Alexandria database", "space_group": "R-3m", "cell": {"a": 4.427, "c": 22.039}, "sites": [["Mn", "3a", 0, 0, 0], ["Pd", "6c", 0, 0, 0.1213], ["Pd", "6c", 0, 0, 0.3752], ["Cu", "6c", 0, 0, 0.2579], ["Te", "3b", 0, 0, 0.5]]}}, "values": {"formation_energy_eV_per_atom": -0.246, "energy_above_hull_meV_per_atom": 83, "cohesive_energy_eV_per_atom": 3.96, "band_gap_eV": 0.0, "states_at_fermi_level_per_eV_per_atom": 0.35, "unenhanced_sommerfeld_coefficient_mJ_per_K2_per_mol_of_atoms": 0.82, "density_g_per_cm3": 10.0, "volume_Å3_per_atom": 15.26, "magnetic_order": "antiferromagnetic", "kind_of_order_is_decided_in_this_method": false, "net_moment_μB_per_formula_unit": 0.0, "formation_energy_with_spin_orbit_eV_per_atom": -0.238, "band_gap_with_spin_orbit_eV": 0.0, "states_at_fermi_level_with_spin_orbit_per_eV_per_atom": 0.35, "dimensions_of_bonding": 3, "is_polar": false, "nearest_neighbours_Å": {"Pd–Cu": 2.57, "Mn–Pd": 2.65, "Pd–Te": 2.73}, "neighbours": {"Mn": "8 Pd (2 at 2.65 and 6 at 2.69 Å) and 6 Cu at 3.00 Å", "Pd1": "1 Mn at 2.65 Å, 4 Cu (3 at 2.72 and 1 at 3.11 Å), 3 Te at 2.73 Å and 6 Pd (3 at 3.04 and 3 at 3.28 Å)", "Pd2": "4 Cu (1 at 2.57 and 3 at 2.61 Å), 3 Mn at 2.69 Å, 1 Te at 2.75 Å and 3 Pd at 3.04 Å", "Cu": "8 Pd (7 at 2.57 to 2.72 and 1 at 3.11 Å) and 3 Mn at 3.00 Å", "Te": "8 Pd (6 at 2.73 and 2 at 2.75 Å) [TePd₈ cube]"}, "lowest_mixture_of_other_formulas": [{"formula": "MnPd2Cu", "space_group": "P4/mmm", "share_of_atoms": 0.438, "formation_energy_eV_per_atom": -0.364, "structure_is_from": "OQMD"}, {"formula": "Pd3Te2", "space_group": "R32", "share_of_atoms": 0.312, "formation_energy_eV_per_atom": -0.398, "structure_is_from": "OQMD"}, {"formula": "MnPd4Cu3", "space_group": "P4/mmm", "share_of_atoms": 0.125, "formation_energy_eV_per_atom": -0.257, "structure_is_from": "Alexandria"}, {"formula": "PdCu3", "space_group": "P4/mmm", "share_of_atoms": 0.125, "formation_energy_eV_per_atom": -0.102, "structure_is_from": "the Materials Project"}], "energy_above_that_mixture_meV_per_atom": 83}, "notes_on_the_results": {"notes": ["Through its 3 Te, Pd1 shares edges with 3 Pd, and corners with 15 Pd (Pd–Te–Pd 67 to 180°). Through its 1 Te, Pd2 shares corners with 7 Pd (Pd–Te–Pd 67 to 180°). That count leaves out Mn and Cu.", "The formation energy is relative to antiferromagnetic δ-Mn (lower in r²SCAN than its usual form), fcc Pd (ferromagnetic in r²SCAN, unlike the real metal; the moments lower that metal by about 10 meV per Pd atom), fcc Cu and trigonal Te.", "The magnetic order is undecided, since the lowest states are too close to rank with confidence."]}, "run_times": {"relaxation_and_ground_state": ["The learned potential PET-OMat, first guess at the structure, which DFT may not use (8 atoms): 8 s on 4 vCPUs (AMD EPYC).", "r²SCAN single point, 3 runs (spin-polarised): from 19 s (8 atoms, 108 k-points) to 57 s (16 atoms, 128 k-points, light settings) on 4 vCPUs (Intel Xeon), summing to 1.7 min.", "r²SCAN single point, 5 runs (spin-polarised): from 12 s (8 atoms, 864 k-points) to 28 s (32 atoms, 64 k-points, light settings) on 16 vCPUs (AMD EPYC), summing to 91 s.", "r²SCAN relaxation (8 atoms, 392 k-points, spin-polarised, 6 steps): 14 s on 16 vCPUs (AMD EPYC).", "r²SCAN single point with band energies (16 atoms, 432 k-points, bands at 111 k-points, spin-polarised): 41 s on 16 vCPUs (AMD EPYC).", "r²SCAN single point with density of states (16 atoms, 100 k-points, 800-point k-mesh for the density of states, spin-polarised): 27 s on 16 vCPUs (AMD EPYC).", "r²SCAN+SOC single point with density of states (16 atoms, 100 k-points, 800-point k-mesh for the density of states): 51 s on 16 vCPUs (AMD EPYC).", "Together these used 67 vCPU-minutes."]}}